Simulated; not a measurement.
{"formula": "BiAsN", "space_group": "Cm", "property": "electronic permittivity and Born charges", "method": {"name": "HSE06 perturbation theory, with the ions held, on the structure from r²SCAN+rVV10", "program": "dft", "known_error": "In our tests of HSE06 on 19 crystals without moments, the electronic permittivity was typically 2% from the measured one, and at worst 35% too low."}, "notes": ["The structure's stability wasn't tested in HSE06.", "The remaining notes are on the crystal's structure and ground state.", "The ground state's two gaps alone don't show whether spin–orbit coupling has inverted the bands.", "Without spin–orbit coupling, the gap in r²SCAN+rVV10 of a compound of Pb, Bi or Po can be far wider than the real one, as it is in PbTe and Bi₂Te₃."], "caution": "Some of these results are doubtful; see the notes after them.", "structure": {"cell": {"a": 6.876, "b": 3.976, "c": 13.144, "beta": 103.86}, "sites": [["Bi", "2a", 0, 0, 0], ["Bi", "2a", 0.1296, 0, 0.5558], ["As", "2a", 0.2786, 0, 0.8801], ["As", "2a", 0.5181, 0, 0.676], ["N", "2a", 0.4049, 0, 0.3014], ["N", "2a", 0.5116, 0, 0.2515]], "relaxed_in": "r²SCAN+rVV10", "starting_structure": "a calculated one from the Alexandria database"}, "values": {"electronic_permittivity": null, "refractive_index": null, "principal_refractive_indices": null, "birefringence": null, "reflectance_below_the_gap": null, "electronic_polarisability_Å3_per_formula_unit": null, "electronic_permittivity_tensor": null, "born_charges_e": null}, "ground_state": {"method": "r²SCAN+rVV10", "program": "dft", "energy_above_hull_meV_per_atom": 101, "magnetic_order": "none"}, "notes_on_the_results": {"notes": ["Those differ slightly, which adds to the error of any difference between the runs, and can by itself fail a check.", "The numbers that follow are only as calculated, and are too unsure to count as results. The response to a field didn't converge with the k-points of our usual mesh, and no finer one was run.", "Electronic permittivity ε∞, with the ions held: 11.63 along b, and from 3.96 to 11.78 in the plane of a and c, with a mean of 9.12. Well below the gap and above the vibrations, the mean gives a refractive index of 3.021, and the birefringence is 1.442. Light that passes straight through the layers has indices of 3.411 and 3.431, which differ by 0.020.", "Born charges in e, as means over directions: Bi1 +0.86 (principal values +0.12, +1.20 and +1.27), Bi2 +0.79 (principal values +0.15, +1.10 and +1.11), As1 −0.74 (principal values −1.11, −1.10 and −0.02), As2 −0.82 (principal values −1.18, −1.18 and −0.10), N1 −0.06, N2 −0.03.", "Where the gap without exact exchange is narrow or closed, as it is here, HSE06's electronic permittivity can be far off.", "Spin–orbit coupling may invert the bands, and these values, which leave it out, could then be far off.", "The remaining notes are on the crystal's structure and ground state.", "The crystal's relaxation moved far from the starting structure."]}, "run_times": {"this_property": ["HSE06 single point (6 atoms, 60 k-points): 10 s on 16 vCPUs (AMD EPYC).", "HSE06 DFPT permittivity and Born charges with their ground state (6 atoms, 60 k-points): 23 min on 16 vCPUs (Intel Xeon).", "r²SCAN DFPT permittivity and Born charges with their ground state (6 atoms, 60 k-points): 73 s on 16 vCPUs (Intel Xeon).", "r²SCAN DFPT permittivity and Born charges with their ground state (6 atoms, 128 k-points, 1,024-point k-mesh for the density and further k-points of its own for the field's response): 4.7 min on 16 vCPUs (Intel Xeon).", "Together these used 7.7 vCPU-hours."]}}